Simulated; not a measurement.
{"formula": "Ti4CON2", "space_group": "P2/m", "property": "electric field gradients and quadrupole couplings", "method": {"name": "r²SCAN", "program": "dft", "known_error": "In our tests on 74 crystals, 83 quadrupole couplings of various elements lay typically 10% from the measured ones, and within 25% four times in five, though small ones can be far off."}, "notes": ["The gradients are for atoms at rest. Vzz is the tensor's principal value of largest size. A coupling is the size of eQVzz/h, for the isotope's tabulated quadrupole moment Q (Stone, IAEA, INDC(NDS)-0833, 2021). A site's number counts its element's sites in the structure's order."], "caution": "Some of these results are doubtful; see the notes after them.", "values": {"sites": {"Ti1": {"Vzz_1e21_V_per_m2": -4.04, "asymmetry": 0.14, "isotope": "49Ti", "quadrupole_coupling_size_MHz": 24.2, "highest_NQR_line_MHz": 5.17}, "Ti2": {"Vzz_1e21_V_per_m2": 4.33, "asymmetry": 0.11, "isotope": "49Ti", "quadrupole_coupling_size_MHz": 25.9, "highest_NQR_line_MHz": 5.54}, "C": {"Vzz_1e21_V_per_m2": -0.22, "asymmetry": 0.51}, "O": {"Vzz_1e21_V_per_m2": -0.35, "asymmetry": 0.56, "isotope": "17O", "quadrupole_coupling_size_MHz": 0.219, "highest_NQR_line_MHz": 0.062}, "N1": {"Vzz_1e21_V_per_m2": 0.39, "asymmetry": 0.32, "Vzz_axis": "at 54° to its shortest bond (to Ti)", "isotope": "14N", "quadrupole_coupling_size_MHz": 0.194, "highest_NQR_line_MHz": 0.16}, "N2": {"Vzz_1e21_V_per_m2": -0.23, "asymmetry": 0.85, "Vzz_axis": "at 53° to its shortest bond (to Ti)", "isotope": "14N", "quadrupole_coupling_size_MHz": 0.115, "highest_NQR_line_MHz": 0.111}}}, "structure": {"cell": {"a": 5.213, "b": 3.011, "c": 5.25, "beta": 109.44}, "sites": [["Ti", "2m", 0.2641, 0, 0.7689], ["Ti", "2n", 0.2546, 0.5, 0.2404], ["C", "1a", 0, 0, 0], ["O", "1f", 0, 0.5, 0.5], ["N", "1e", 0.5, 0.5, 0], ["N", "1g", 0.5, 0, 0.5]], "relaxed_in": "r²SCAN", "starting_structure": "a calculated one from the Alexandria database"}, "ground_state": {"method": "r²SCAN", "program": "dft", "energy_above_hull_meV_per_atom": 17, "magnetic_order": "none"}, "notes_on_the_results": {"notes": ["By Löwdin's projections, N1's p orbital along the axis of Vzz holds 1.42 electrons, and the two across it 1.42 each on average; N2's p orbital along the axis of Vzz holds 1.44 electrons, and the two across it 1.45 each on average. These counts move charge from anions to cations, so they compare only between sites with like neighbours, and to about 0.03 electron. In our tests an imbalance of under 0.2 electron followed the gradient poorly.", "At Ti1, Ti2, C and O, a coarser mesh of k-points may change the gradient by up to a quarter, or by 0.04 × 10²¹ V/m² where it is small.", "Where the asymmetry is near 1, Vzz's sign and axis say little."]}, "run_times": {"this_property": ["r²SCAN single point with electric field gradients, 2 runs (8 atoms): 13 s (2,420 k-points) and 25 s (5,096 k-points) on 16 vCPUs (AMD EPYC).", "r²SCAN single point (8 atoms, 1,024 k-points): 9 s on 16 vCPUs (AMD EPYC).", "Together these used 13 vCPU-minutes."]}}